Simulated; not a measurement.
{"formula": "Ag4GaAl3", "space_group": "C2/m", "property": "relaxed structure and formation energy", "method": {"name": "r²SCAN", "program": "dft", "known_error": "On alloys and other crystals with few anions or none in our tests, it missed measured formation enthalpies by 0.05 eV per atom and volumes by 1.5% on average. Its competing phases and elements may have used any of our builds. Put on one zero, their energies agreed within 0.13 meV per atom in nine of ten, but about one magnetic run in fifty ended in another state."}, "notes": ["A learned potential took the relaxation's first steps, and DFT finished it. No distortion of lower symmetry was looked for, except any that an order of spins or orbitals brings, so the crystal may be unstable against one.", "The hull is built from a list of measured and predicted phases of these elements, in the same method. Most of those were relaxed by a learned potential and then loosely by DFT, which in a few left the potential's cell as it was.", "In our tests the cohesive energies of 22 transition metals missed by 0.4 eV per atom on average, and a compound carries its elements' errors in proportion.", "The states at the Fermi level are averaged over about 0.1 eV.", "A label such as Ag1 counts that element's sites, in the structure's order.", "The formation energy is relative to fcc Ag, α-Ga and fcc Al.", "Our list of phases has no other structure of this formula, so none was compared."], "values": {"formation_energy_eV_per_atom": 0.003, "energy_above_hull_meV_per_atom": 46, "cohesive_energy_eV_per_atom": 3.13, "band_gap_eV": 0.0, "states_at_fermi_level_per_eV_per_atom": 0.3, "unenhanced_sommerfeld_coefficient_mJ_per_K2_per_mol_of_atoms": 0.71, "density_g_per_cm3": 7.29, "volume_Å3_per_atom": 16.56, "magnetic_order": "none", "dimensions_of_bonding": 3, "is_polar": false, "nearest_neighbours_Å": {"Ag–Ga": 2.76, "Ag–Al": 2.78}, "neighbours": {"Ag1": "3 Ga (1 at 2.76 and 2 at 2.85 Å), 3 Al (2 at 2.79 and 1 at 2.80 Å) and 6 Ag (2 at 2.91 and 4 at 2.95 Å) [cuboctahedron]", "Ag2": "6 Al (2 at 2.78 and 4 at 2.79 Å) and 6 Ag (2 at 2.91, 2 at 2.92 and 2 at 2.95 Å) [cuboctahedron]", "Ga": "6 Ag (2 at 2.76 and 4 at 2.85 Å), 4 Al at 2.93 Å and 2 Ga at 2.95 Å [cuboctahedron]", "Al1": "6 Ag at 2.79 Å and 6 Al (4 at 2.91 and 2 at 2.95 Å) [cuboctahedron]", "Al2": "6 Ag (2 at 2.78, 3 at 2.79 and 1 at 2.80 Å), 4 Al (2 at 2.91 and 2 at 2.95 Å) and 2 Ga at 2.93 Å [cuboctahedron]"}, "lowest_mixture_of_other_formulas": [{"formula": "AgAl", "space_group": "Pmmn", "share_of_atoms": 0.625, "formation_energy_eV_per_atom": -0.043, "structure_is_from": "Alexandria"}, {"formula": "Ag3Al", "space_group": "R3", "share_of_atoms": 0.25, "formation_energy_eV_per_atom": -0.064, "structure_is_from": "the Materials Project"}, {"formula": "Ga", "share_of_atoms": 0.125}], "energy_above_that_mixture_meV_per_atom": 46}, "structure": {"cell": {"a": 9.062, "b": 2.953, "c": 10.074, "beta": 100.52}, "sites": [["Ag", "4i", 0.2444, 0, 0.8725], ["Ag", "4i", 0.2513, 0, 0.3752], ["Ga", "2a", 0, 0, 0], ["Al", "2c", 0, 0, 0.5], ["Al", "4i", 0.4965, 0, 0.748]], "relaxed_in": "r²SCAN", "before_relaxation": {"source": "a calculated one from the Alexandria database", "space_group": "C2/m", "cell": {"a": 9.042, "b": 3.063, "c": 10.052, "beta": 99.19}, "sites": [["Ag", "4i", 0.2435, 0, 0.8721], ["Ag", "4i", 0.2524, 0, 0.3756], ["Ga", "2a", 0, 0, 0], ["Al", "2c", 0, 0, 0.5], ["Al", "4i", 0.4946, 0, 0.7467]]}}, "notes_on_the_results": {"notes": ["No lower state came from starting with parallel spins."]}, "run_times": {"relaxation_and_ground_state": ["The learned potential PET-MAD, first guess at the structure, which DFT may not use (8 atoms): 10 s on 4 vCPUs (Intel Xeon).", "r²SCAN single point, 4 runs (8 atoms): from 10 s (240 k-points, light settings) to 17 s (240 k-points, spin-polarised, light settings) on 4 vCPUs (AMD EPYC), summing to 53 s.", "r²SCAN single point (8 atoms, 768 k-points): 13 s on 16 vCPUs (AMD EPYC).", "r²SCAN relaxation, 2 runs (8 atoms): 13 s (324 k-points, 10 steps) and 18 s (768 k-points, 6 steps) on 16 vCPUs (AMD EPYC).", "r²SCAN single point with band energies (8 atoms, 400 k-points, bands at 434 k-points): 16 s on 16 vCPUs (AMD EPYC).", "Together these used 20 vCPU-minutes."]}}